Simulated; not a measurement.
{"formula": "Ba2ZnS2F2", "space_group": "P-4m2", "property": "lattice thermal conductivity", "of": {"temperature_K": 300}, "method": {"name": "the phonons' Boltzmann equation with three-phonon, four-phonon and isotope scattering, and wave-like tunnelling between branches, on forces from r²SCAN", "program": "The DFT code, phono3py 4.13 and FourPhonon 1.3, with our own scripts for the force constants", "known_error": "In our test of r²SCAN near 300 K on 44 crystals that are bonded in three dimensions, it lay typically 13% above single crystals' measured values and 50% above polycrystals', and one in ten was off by a factor of 2."}, "notes": ["The crystal is taken as perfectly ordered, and any mixing of its elements on one kind of site, as in a solid solution, would usually lower the conductivity, and greatly if their masses differ widely.", "The conductivity is a mean over directions, for the perfect lattice as it is at 0 K, whether or not that survives to this temperature.", "The force constants were fitted to the forces in 148 randomly displaced supercells, with Born charges found by perturbation theory with r²SCAN.", "The strongest bonds set the cubic forces' share, which says little of a loosely held atom.", "The carriers' medians are weighted by the heat that each mode carries, and that of the free path needn't be the product of the other two. These medians follow whichever modes still carry the heat, so more scattering can raise them.", "Branches are counted from the lowest at each wavevector.", "The phonons' mesh has 1,575 wavevectors, and a listed mode's share of the heat is that of all its equivalent wavevectors together. The modes nearest Γ also stand for the longer waves that the mesh misses, so their shares, and those of the lowest frequencies, depend on the mesh.", "Tunnelling between branches is in the conductivity, and is left out of the shares of the heat and of the medians.", "Wavevectors q are in the reciprocal axes of the conventional cell.", "The remaining notes are on the crystal's structure and ground state.", "The gap in r²SCAN is typically 20 to 30% too narrow, by our tests."], "structure": {"cell": {"a": 4.097, "c": 9.028}, "sites": [["Ba", "2g", 0, 0.5, 0.3204], ["Zn", "1a", 0, 0, 0], ["S", "2g", 0, 0.5, 0.8559], ["F", "1c", 0.5, 0.5, 0.5], ["F", "1d", 0, 0, 0.5]], "relaxed_in": "r²SCAN", "starting_structure": "a calculated one from the Open Quantum Materials Database"}, "values": {"conductivity_W_per_m_K": 3.6, "conductivity_by_axis_W_per_m_K": {"a": 4.2, "b": 4.2, "c": 2.5}, "isotopically_pure_conductivity_W_per_m_K": 3.6, "conductivity_in_100_nm_grains_W_per_m_K": 2.5, "conductivity_by_axis_within_one_100_nm_grain_W_per_m_K": {"a": 3.0, "b": 3.0, "c": 1.5}, "frequency_below_which_heat_is_carried_in_100_nm_grains_cm-1": {"50%": 67, "90%": 206}, "percent_of_heat_by_the_lowest_three_branches_in_100_nm_grains": 60, "lattice_thermal_diffusivity_mm2_per_s": 2.0, "isochoric_heat_capacity_MJ_per_m3_K": 1.79, "heat_carriers": {"median_free_path_nm": 22, "median_speed_km_per_s": 2.1, "median_lifetime_ps": 10, "percent_of_heat_capacity_that_carries_half_the_heat": 1.3}, "frequency_below_which_heat_is_carried_cm-1": {"50%": 49, "90%": 135}, "percent_of_heat_by_frequency_cm-1": {"0 to 25": 19, "25 to 50": 31, "50 to 75": 20, "75 to 100": 9, "100 to 125": 9, "125 to 150": 3, "150 to 175": 1, "175 to 200": 1, "200 to 225": 2, "over 225": 5}, "percent_of_heat_by_branch": {"1": 26, "2": 18, "3": 27, "4": 4, "5": 6, "6": 3, "7 to 21": 16}, "modes_that_carry_the_most_heat": [{"branch": 3, "at": "q = (1/15, 0, 0)", "equivalent_wavevectors": 4, "frequency_cm-1": 25, "speed_km_per_s": 4.6, "lifetime_ps": 61, "percent_of_heat": 4.9}, {"branch": 1, "at": "q = (1/15, 0, 1/7)", "equivalent_wavevectors": 8, "frequency_cm-1": 16, "speed_km_per_s": 2.1, "lifetime_ps": 140, "percent_of_heat": 4.0}, {"branch": 3, "at": "q = (0, 0, 1/7)", "equivalent_wavevectors": 2, "frequency_cm-1": 21, "speed_km_per_s": 3.9, "lifetime_ps": 140, "percent_of_heat": 3.9}, {"branch": 1, "at": "q = (1/15, 0, 0)", "equivalent_wavevectors": 4, "frequency_cm-1": 12, "speed_km_per_s": 2.3, "lifetime_ps": 180, "percent_of_heat": 3.6}, {"branch": 3, "at": "q = (1/15, 0, 1/7)", "equivalent_wavevectors": 8, "frequency_cm-1": 35, "speed_km_per_s": 4.4, "lifetime_ps": 17, "percent_of_heat": 2.1}, {"branch": 3, "at": "q = (1/15, 1/15, 0)", "equivalent_wavevectors": 4, "frequency_cm-1": 33, "speed_km_per_s": 4.2, "lifetime_ps": 35, "percent_of_heat": 2.0}, {"branch": 1, "at": "q = (1/15, 1/15, 1/7)", "equivalent_wavevectors": 8, "frequency_cm-1": 19, "speed_km_per_s": 2.2, "lifetime_ps": 67, "percent_of_heat": 1.9}, {"branch": 3, "at": "q = (1/15, 1/15, 1/7)", "equivalent_wavevectors": 8, "frequency_cm-1": 41, "speed_km_per_s": 4.2, "lifetime_ps": 14, "percent_of_heat": 1.4}], "heat_capacity_weighted_anharmonic_linewidth_percent_of_frequency": 2.4, "cubic_forces_at_classical_thermal_displacements_percent_of_harmonic": 22, "four_phonon_percent_of_heat_carrying_phonons_scattering": 6, "tunnelling_percent_of_conductivity": 4}, "ground_state": {"method": "r²SCAN", "program": "dft", "energy_above_hull_meV_per_atom": 52, "magnetic_order": "none"}, "notes_on_the_results": {"notes": ["The conductivity would be 6% higher without four-phonon scattering, and 2% lower in the relaxation-time approximation.", "Our own correction for the longest sound waves, which phono3py's mesh samples poorly, gives 11% of the conductivity.", "The grains' walls are taken to scatter every phonon. The conductivity in grains includes 0.15 W/(m K) of tunnelling, which was calculated again with the walls' scattering added to the modes' widths. The values by axis within one grain include tunnelling.", "Tunnelling isn't calculated again for the mean values without four-phonon scattering and with one isotope of each element, but is held at 0.15 W/(m K).", "By the fitted force constants, the lowest optical mode at Γ is 80 cm⁻¹, moving the atoms mostly perpendicular to c, with 71% of its kinetic energy on Ba and 22% on Zn; and the lowest mode of the waves that double the cell, at Z, is 43 cm⁻¹, moving the atoms mostly perpendicular to c, with 81% of its kinetic energy on Ba and 11% on F. A mode can be low because its atoms are heavy, so these shares needn't show which atom is held most loosely.", "A separate calculation of its harmonic spectrum, by frozen waves, found no imaginary mode at its own wavevectors."]}, "run_times": {"this_property": ["Drawing of randomly displaced supercells: 1 s on 4 vCPUs (AMD EPYC).", "r²SCAN single point, 152 runs: from 5 s (21 atoms, 6 k-points) to 32 s (35 atoms, 10 k-points) on 4 vCPUs, summing to 30 min.", "r²SCAN DFPT permittivity and Born charges with their ground state (7 atoms, 100 k-points, further k-points of its own for the field's response): 15 s on 4 vCPUs (AMD EPYC).", "phono3py and FourPhonon, phonon Boltzmann transport with three-phonon scattering and randomly sampled four-phonon processes, after a fit of force constants to given forces (7 atoms, 1,575 three-phonon q-points): 2.5 min on 16 vCPUs (Intel Xeon).", "Together these used 2.7 vCPU-hours."]}}